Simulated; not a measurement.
{"formula": "KNiF3", "space_group": "Pm-3m", "property": "relaxed structure and ground state", "method": {"name": "vdW-DF3-opt2", "program": "VASP 6.6.1", "in_general": "The crystal is relaxed with density functional theory in VASP, a plane-wave PAW code, using vdW-DF3-opt2, a nonlocal van der Waals functional, with spin. DFT starts from a learned potential's guess (PET-MAD or PET-OMat) where that lies near the starting structure, and from the starting structure too where the guess goes far. A few collinear magnetic orders are tried wherever a moment survives, and the relaxation keeps the starting symmetry unless such an order lowers it. All this is at 0 K, for perfectly ordered crystals, without zero-point energy, spin–orbit coupling or a Hubbard U. VASP gives the energies, forces and stresses, and our own optimiser moves the atoms and the cell, with the stress corrected for the finite cutoff.", "caveats": ["This functional's exchange is a GGA's, which makes a magnetic insulator's gap far too narrow, or closes it. In our test rev-vdW-DF2 gave NiCl₂ 1.0 eV, where HSE06 gave 4.2."]}, "notes": ["This functional's exchange is a GGA's, which makes a magnetic insulator's gap far too narrow, or closes it. In our test rev-vdW-DF2 gave NiCl₂ 1.0 eV, where HSE06 gave 4.2."], "values": {"volume_Å3_per_atom": 12.8, "density_g_per_cm3": 4.02, "formation_energy_eV_per_atom": -2.338, "band_gap_eV": 1.42, "least_direct_gap_eV": 1.43, "magnetic_order": "antiferromagnetic", "net_spin_moment_μB_per_formula_unit": 0.0, "largest_atomic_spin_moment_μB": 1.51}, "structure": {"cell": {"a": 4}, "sites": [["K", "1a", 0, 0, 0], ["Ni", "1b", 0.5, 0.5, 0.5], ["F", "3c", 0, 0.5, 0.5]], "relaxed_in": "vdW-DF3-opt2", "starting_structure": "a measured one from the Crystallography Open Database", "before_relaxation": {"space_group": "Pm-3m", "cell": {"a": 4}, "sites": [["K", "1a", 0, 0, 0], ["Ni", "1b", 0.5, 0.5, 0.5], ["F", "3c", 0, 0.5, 0.5]]}}, "measured": ["Measured at an unlisted temperature: a = 4.000 Å (Wyckoff, The Structure of Crystals, second edition, 1931; COD 5910032). Cells that old were often given in kX units, and so may be 0.2% too short. The relaxed volume is the same."], "notes_on_the_results": {"notes": ["Relaxed KNiF₃: space group Pm-3m, 5 atoms in the primitive cell, 12.80 Å³ per atom, 4.02 g/cm³", "Neighbours: K has 12 F at 2.83 Å [KF₁₂ cuboctahedron]. Ni has 6 F at 2.00 Å [NiF₆ octahedron]. F has 2 Ni at 2.00 Å (180° apart) and 4 K at 2.83 Å. The shortest K–Ni distance is 3.46 Å, K–K 4.00 Å and Ni–Ni 4.00 Å.", "Formation energy: −2.338 eV per atom, from bcc K (space group Im-3m), ferromagnetic fcc Ni (space group Fm-3m) and F₂ molecules.", "Magnetism: antiferromagnetic, with no net moment. Spins are opposed in all of the Ni–Ni pairs at 4.00 Å and in none at 5.66 Å. The spins form alternating (111) layers, 2.3 Å apart. The pairs that F bridges at over 140° are Ni–F–Ni at 4.00 Å (180°), all opposed. The moments within atomic spheres, whose radii are about 0.4 of each atom's shortest bond and so grow with it, are Ni ±1.51 μB.", "This is the lowest state found from five collinear starts. On the structure relaxed from parallel spins, rougher runs with fewer k-points give the states these energies in meV per Ni, by the share of Ni–Ni pairs that are opposed: this order (all at 4.02 Å), −227; 2/3 at 4.02 Å, −159; 1/3 at 4.02 Å, −82; parallel, 0. With each relaxed and with the full k-points, this state lies 228 meV per Ni below parallel spins. The list leaves out the state without moments, which lies at +351.", "Band gap (vdW-DF3-opt2): 1.42 eV, indirect. The least direct gap is 1.43 eV. That is in the zone of the magnetic cell, which is twice as large as the crystal's primitive cell and folds its bands."]}, "run_times": {"this_calculation": ["VASP, vdW-DF3-opt2 single point, 9 runs: from 19 s (5 atoms, 128 k-points, light settings) to 97 s (10 atoms, 6×6×6 k-mesh, spin-polarised) on 16 vCPUs, summing to 6.3 min.", "The learned potential PET-OMat, finite-difference Hessian to precondition DFT's relaxation, 2 runs: 10 s (10 atoms) and 11 s (5 atoms) on 4 vCPUs (AMD EPYC).", "VASP, vdW-DF3-opt2 relaxation, 2 runs (spin-polarised): 42 s (5 atoms, 128 k-points, 2 steps) and 1.7 min (10 atoms, 4×4×4 k-mesh, 3 steps) on 16 vCPUs.", "VASP, vdW-DF3-opt2 single point with band energies (10 atoms, 6×6×6 k-mesh, bands at 38 k-points, spin-polarised): 2.8 min on 16 vCPUs (AMD EPYC).", "Together these used 3.1 vCPU-hours."]}}